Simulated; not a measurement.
{"formula": "Nd4Cu2O7", "space_group": "C2/m", "property": "large polarons", "method": {"name": "r²SCAN, by Fröhlich's model and Feynman's solution of it, from the band masses, the Born charges and the vibrations at Γ", "program": "our DFT code", "known_error": "In our tests on six simple semiconductors and halides, the electrons' coupling lay within 20% of the value that follows from measurements in five (listed by Devreese, arXiv:cond-mat/0004497) and was half of it in CuCl (whose measured phonon we took from memory), and holes, edges of d or f bands and compounds of Pb, Bi or Po weren't tested; none of those tests used our PAW files with 4f in the core."}, "notes": ["With 4f held in the core, the band edges are those of the other electrons, and the real crystal may have a 4f level between them.", "Masses are in electron masses, at the polar phonons' energy from each band edge, and α is the Fröhlich coupling. The model leaves out short-range forces, which can trap a carrier whatever its α.", "Here k is in the reciprocal vectors of the cell that is given.", "The remaining notes are on the crystal's structure and ground state.", "Nd is calculated as trivalent, with its 4f electrons held in the core, so their moment and levels are left out. Its PAW file is pslibrary's, regenerated with an added f projector that was set by agreement with VASP.", "r²SCAN binds monovalent Cu in oxides too weakly against divalent Cu and the metal, by about 0.1 eV for each Cu atom in our test against measurement. So it makes Cu₂O unstable against CuO and Cu, though the real one is stable.", "r²SCAN puts Cu's and Ag's filled d levels too high, so such a compound's gap is typically 0.8 to 1.5 eV too narrow, and can close."], "caution": "Some of these results are doubtful; see the notes after them.", "structure": {"cell": {"a": 12.765, "b": 3.772, "c": 8.484, "beta": 109.48}, "sites": [["Nd", "4i", 0.3421, 0, 0.6812], ["Nd", "4i", 0.3573, 0, 0.1667], ["Cu", "2a", 0, 0, 0], ["Cu", "2c", 0, 0, 0.5], ["O", "2b", 0, 0.5, 0], ["O", "4i", 0.0093, 0, 0.292], ["O", "4i", 0.2534, 0, 0.8805], ["O", "4i", 0.2747, 0, 0.3846]], "relaxed_in": "r²SCAN", "starting_structure": "a calculated one from the Materials Project"}, "values": {"electron_frohlich_coupling": 1.91, "electron_polaron_binding_meV": 91, "electron_polaron_mass_m_e": 0.68, "hole_frohlich_coupling": 5.85, "hole_polaron_binding_meV": null, "hole_polaron_mass_m_e": null, "mean_longitudinal_polar_phonon_meV": 47}, "ground_state": {"method": "r²SCAN", "program": "our DFT code", "energy_above_hull_meV_per_atom": 38, "magnetic_order_without_4f_moments": "none"}, "notes_on_the_results": {"notes": ["ε∞ is 4.98 and ε₀ is 22.2, and 1/ε∞ − 1/ε₀, as a mean over directions, is 0.154. The longitudinal polar modes that screen most lie between 15 and 81 meV. One mean stands for them only roughly.", "Electrons, at Γ: the conductivity mass is 0.47, and α uses ⟨√m⟩² = 0.48. Summed over the polar modes, α is 1.91, and with a mean phonon of 46 meV the length √(ħ/2mω) is 13.0 Å. The polaron is bound by 91.2 meV, and its mass is 0.68.", "Holes, at the zone-boundary point k = (0.5, 0.5, −0.5): the conductivity mass is 3.3, and α uses ⟨√m⟩² = 4.8. Summed over the polar modes, α is 5.85, and with a mean phonon of 47 meV the length √(ħ/2mω) is 4.1 Å. The polaron is bound by 309 meV, and its mass is 240. With the band's anisotropy, the coupling is taken to add to the polaron's mass as α = 9.24 would in a round band. By direction and band, the masses run from about 1.4 to 77 or more, so one mass stands for them only roughly. The polaron's binding and mass count as no value, since so strongly coupled a carrier may well trap itself and hop, which a large polaron's model doesn't describe."]}, "run_times": {"this_property": ["Our DFT code, r²SCAN DFPT Γ-point phonons, permittivity and Born charges with their ground state (13 atoms, 108 k-points, 160-point k-mesh for the field's response in a reduced basis): 12 min on 16 vCPUs (AMD EPYC).", "Our DFT code, r²SCAN single point with band energies, 2 runs (13 atoms, 60 k-points): 11 s (bands at 105 k-points) and 13 s (bands at 189 k-points) on 16 vCPUs (AMD EPYC).", "Together these used 3.4 vCPU-hours."]}}